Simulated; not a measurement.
{"formula": "Zr2Ni3Pt3", "space_group": "Pmmm", "property": "relaxed structure and formation energy", "method": {"name": "r²SCAN", "program": "our DFT code", "known_error": "On alloys and other crystals with few anions or none in our tests, it missed measured formation enthalpies by 0.05 eV per atom and volumes by 1.5% on average."}, "notes": ["A learned potential took the relaxation's first steps, and DFT finished it. No distortion of lower symmetry was looked for, except any that an order of spins or orbitals brings, so the crystal may be unstable against one.", "The values with spin–orbit coupling rest on a further run, with no atom moved. All the others leave it out. In our tests on six compounds, our DFT code and VASP differed by 0.01 eV per atom on average in the coupling's effect on the formation energy.", "The hull is built from a list of measured and predicted phases of these elements, in the same method. Most of those were relaxed by a learned potential and then loosely by DFT, which in a few left the potential's cell as it was.", "In our tests the cohesive energies of 22 transition metals missed by 0.4 eV per atom on average, and a compound carries its elements' errors in proportion.", "The states at the Fermi level are averaged over about 0.1 eV.", "A label such as Ni1 counts that element's sites, in the structure's order.", "The formation energy is relative to ω-Zr (lower in r²SCAN than its usual form), ferromagnetic fcc Ni and fcc Pt.", "Our list of phases has no other structure of this formula, so none was compared."], "values": {"formation_energy_eV_per_atom": -0.787, "energy_above_hull_meV_per_atom": 25, "cohesive_energy_eV_per_atom": 6.08, "band_gap_eV": 0.0, "states_at_fermi_level_per_eV_per_atom": 0.24, "unenhanced_sommerfeld_coefficient_mJ_per_K2_per_mol_of_atoms": 0.57, "density_g_per_cm3": 13.35, "volume_Å3_per_atom": 14.68, "magnetic_order": "none", "formation_energy_with_spin_orbit_eV_per_atom": -0.776, "band_gap_with_spin_orbit_eV": 0.0, "states_at_fermi_level_with_spin_orbit_per_eV_per_atom": 0.21, "dimensions_of_bonding": 3, "is_polar": false, "nearest_neighbours_Å": {"Zr–Ni": 2.7, "Ni–Pt": 2.71, "Pt–Pt": 2.75}, "neighbours": {"Zr": "6 Ni (2 at 2.70 and 4 at 2.75 Å) and 6 Pt (2 at 2.72, 2 at 2.77 and 2 at 2.79 Å) [cuboctahedron]", "Ni1": "4 Zr at 2.70 Å, 4 Ni at 2.73 Å and 4 Pt at 2.75 Å [cuboctahedron]", "Ni2": "6 Pt (2 at 2.71, 2 at 2.76 and 2 at 2.78 Å), 2 Ni at 2.73 Å and 4 Zr at 2.75 Å [cuboctahedron]", "Pt1": "4 Pt at 2.75 Å, 4 Zr at 2.77 Å and 4 Ni at 2.78 Å [cuboctahedron]", "Pt2": "8 Ni (4 at 2.71 and 4 at 2.75 Å) and 4 Zr at 2.72 Å [cuboctahedron]", "Pt3": "4 Pt at 2.75 Å, 4 Ni at 2.76 Å and 4 Zr at 2.79 Å [cuboctahedron]"}, "shortest_distances_of_other_pairs_Å": {"Zr–Zr": 3.78}, "lowest_mixture_of_other_formulas": [{"formula": "ZrNi2Pt", "space_group": "Cmcm", "share_of_atoms": 0.75, "formation_energy_eV_per_atom": -0.709, "structure_is_by_analogy": true}, {"formula": "ZrPt3", "space_group": "P6_3/mmc", "share_of_atoms": 0.25, "formation_energy_eV_per_atom": -1.119, "structure_is_from": "the Materials Project"}], "energy_above_that_mixture_meV_per_atom": 25}, "structure": {"cell": {"a": 3.862, "b": 3.922, "c": 7.75}, "sites": [["Zr", "2q", 0, 0, 0.244], ["Ni", "1b", 0.5, 0, 0], ["Ni", "2t", 0.5, 0.5, 0.246], ["Pt", "1d", 0.5, 0, 0.5], ["Pt", "1e", 0, 0.5, 0], ["Pt", "1g", 0, 0.5, 0.5]], "relaxed_in": "r²SCAN", "before_relaxation": {"source": "a calculated one from the Alexandria database", "space_group": "Pmmm", "cell": {"a": 3.897, "b": 3.967, "c": 7.812}, "sites": [["Zr", "2q", 0, 0, 0.244], ["Ni", "1b", 0.5, 0, 0], ["Ni", "2t", 0.5, 0.5, 0.2462], ["Pt", "1d", 0.5, 0, 0.5], ["Pt", "1e", 0, 0.5, 0], ["Pt", "1g", 0, 0.5, 0.5]]}}, "notes_on_the_results": {"notes": ["The relaxed crystal is itself among the listed phases, one from Alexandria.", "No lower state came from starting with parallel spins.", "It has no gap, as the valence and conduction bands overlap, by at least 0.50 eV.", "With spin–orbit coupling it has no gap, as the valence and conduction bands overlap by at least 0.35 eV. Without it there is none, as they overlap by at least 0.50 eV. The two overlaps come from different k-points, so a change in them needn't all be the coupling's."]}, "run_times": {"relaxation_and_ground_state": ["The learned potential PET-OMat, first guess at the structure, which DFT may not use (8 atoms): 8 s on 4 vCPUs (AMD EPYC).", "Our DFT code, r²SCAN single point, 5 runs (8 atoms): from 8 s (294 k-points, light settings) to 43 s (294 k-points, spin-polarised, light settings) on 4 vCPUs (AMD EPYC), summing to 2.1 min.", "Our DFT code, r²SCAN relaxation (8 atoms, 320 k-points, 4 steps): 25 s on 16 vCPUs (Intel Xeon).", "Our DFT code, r²SCAN single point with band energies, 2 runs (8 atoms, 392 k-points): 10 s (bands at 330 k-points) and 34 s (bands at 1,031 k-points) on 16 vCPUs (AMD EPYC).", "Our DFT code, r²SCAN single point with band energies, 2 runs (8 atoms, 392 k-points): 14 s (bands at 47 k-points) and 15 s (bands at 44 k-points) on 4 vCPUs (AMD EPYC).", "Our DFT code, r²SCAN single point with density of states (8 atoms, 160 k-points, 1,280-point k-mesh for the density of states): 21 s on 4 vCPUs (AMD EPYC).", "Our DFT code, r²SCAN+SOC single point with density of states (8 atoms, 160 k-points, 1,280-point k-mesh for the density of states): 87 s on 16 vCPUs (AMD EPYC).", "Our DFT code, r²SCAN+SOC single point with band energies (8 atoms, 160 k-points, bands at 15 k-points): 28 s on 16 vCPUs (AMD EPYC).", "Together these used 62 vCPU-minutes."]}}